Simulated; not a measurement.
{"formula": "CrP2O7", "space_group": "P2_1/c", "property": "effective masses", "method": {"name": "r²SCAN+U without spin–orbit coupling or phonons, as the bare bands' conductivity masses, averaged over each edge's carriers at 300 K", "program": "The DFT code and BoltzTraP2 26.3.1"}, "notes": ["A carrier's mass is the harmonic mean over directions.", "The distance to the next band is the least at one k-point, among the states within 0.1 eV of the edge.", "A density-of-states mass is that of one band with both spins which would hold as many carriers.", "The moments are held in their order, which a real crystal may have lost at 300 K. Another order, even of nearly the same energy, can halve or double a heavy mass.", "These masses can depend strongly on the U, and with the same U two codes differed by a quarter in one of our tests. Real carriers in such a crystal may hop as small polarons, which are left out.", "Coordinates of k are in the reciprocal axes of the conventional cell.", "The remaining notes are on the crystal's structure and ground state.", "r²SCAN+U can choose the wrong magnetic order, or give one to a crystal that really has none."], "caution": "Some of these results are doubtful; see the notes after them.", "structure": {"cell": {"a": 8.388, "b": 4.864, "c": 13.454, "beta": 114.42}, "sites": [["Cr", "4e", 0.2434, 0.252, 0.4881], ["P", "4e", 0.1719, 0.7475, 0.6188], ["P", "4e", 0.3395, 0.7487, 0.8717], ["O", "4e", -0.0086, 0.6466, 0.1003], ["O", "4e", 0.168, 0.0501, 0.0836], ["O", "4e", 0.2705, 0.5681, 0.0725], ["O", "4e", 0.2156, 0.5654, 0.3974], ["O", "4e", 0.3243, 0.0521, 0.3966], ["O", "4e", 0.2884, 0.7381, 0.2453], ["O", "4e", 0.4739, 0.1426, 0.0792]], "relaxed_in": "r²SCAN+U (U = 1 eV on Cr)", "starting_structure": "a calculated one from the Materials Project"}, "values": {"electron_mass_mₑ": 1.8, "electron_masses_by_direction_mₑ": {"along b": 1.2, "at 2° from a": 1.3, "at 2° from the normal to the ab plane": 7.9}, "electron_density_of_states_mass_mₑ": 1.2, "effective_density_of_conduction_states_at_300_K_per_cm3": 3.1e+19, "conduction_bottom_at": "Γ", "distance_to_the_next_conduction_band_of_its_spin_eV": 0.0, "distance_to_the_conduction_bottom_of_the_other_spin_eV": 1.93, "hole_mass_mₑ": 4.1, "hole_masses_by_direction_mₑ": {"along b": 3.3, "at 6° from a": 3.5, "at 6° from the normal to the ab plane": 6.6}, "hole_density_of_states_mass_mₑ": 4.5, "effective_density_of_valence_states_at_300_K_per_cm3": 2.4e+20, "valence_top_at": "zone-boundary point k = (0.5, 0.5, 0)", "distance_to_the_next_valence_band_of_its_spin_eV": 0.0, "distance_to_the_valence_top_of_the_other_spin_eV": 0.68}, "ground_state": {"method": "r²SCAN+U", "program": "dft", "energy_above_hull_meV_per_atom": 30, "magnetic_order": "ferromagnetic", "kind_of_order_is_decided_in_this_method": false}, "notes_on_the_results": {"notes": ["Two bands of one spin meet at the valence top, to within 5 meV.", "The gap of these bands, 0.29 eV, is well under HSE06's, 1.92, but HSE06 can overstate the gaps of such compounds, so either may be the nearer.", "The real crystal may be a metal, without these band edges.", "The remaining notes are on the crystal's structure and ground state.", "The crystal's relaxation moved far from the starting structure.", "Another structure of this formula, one from the Materials Project in space group P2_1, lies 6 meV per atom below the crystal.", "The magnetic order is undecided, since the lowest states are too close to rank with confidence.", "The gap depends on the order: in r²SCAN+U and on the same k-points, another state, with opposed spins and no net moment, has a gap that is 0.11 eV wider.", "In our tests on oxides of tetravalent or pentavalent Cr, so narrow a gap in r²SCAN with a U was typically a quarter of HSE06's. So it may be several times too narrow, though the only one that we could set against measurement was too wide."], "on_the_method": {"known_error": "We have no test on magnets or on bands as narrow as its holes', whose masses depend strongly on the functional and the U, and whose real carriers often hop as small polarons."}}, "run_times": {"this_property": ["r²SCAN+U single point with band energies, 7 runs (40 atoms, 96 k-points, spin-polarised): from 96 s (bands at 61 k-points) to 6.2 min (bands at 160 k-points) on 16 vCPUs, summing to 23 min.", "BoltzTraP2, band interpolation and Boltzmann transport (40 atoms, 12 bands, 583 irreducible k-points): 8 s on 4 vCPUs (AMD EPYC).", "Together these used 6.1 vCPU-hours."]}}